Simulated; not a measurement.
{"subject": "GaN with Sn on 1.39% of the N sites (6.1×10²⁰ cm⁻³)", "series": ["Dopants on 1.39% of the N sites of GaN (6.1×10²⁰ cm⁻³)", "Sn on N in GaN"], "host": {"name": "GaN", "space_group": "P6_3mc", "conventional_vectors_ang": {"a": [1.592, 2.757, 0.0], "b": [1.592, -2.757, 0.0], "c": [0.0, 0.0, -5.184]}, "about": "Its lattice was relaxed beforehand in our DFT code, with r²SCAN.", "conduction_edge_at": "Γ", "valence_edge_at": "Γ"}, "cell": {"about": "One neutral dopant in a periodic cell with the undoped lattice, so the dopants form an ordered array, all of them substitutional, with no pairs, clusters or compensating defects. It doesn't show whether so much can be dissolved, or how much of it would be active in a real sample. In particular, one neutral dopant can't form a negative DX centre by taking another's electron.", "formula": "Ga72N71Sn", "nearest_dopants_apart_ang": 11.0, "vectors_ang": [[0.0, 11.029, 0.0], [-9.552, 5.515, 0.0], [0.0, 0.0, 15.553]]}, "structure": {"method": "r²SCAN in VASP 6.6.1 (our patched build), on a k-mesh of 3×3×3, through Γ, with our own optimiser. PBEsol first relaxed 6 starts with no symmetry in a cell of 72 atoms: the dopant on its site, with its neighbours moved out or in, with a bond broken in either of two ways, and shaken. r²SCAN then relaxed the lowest few there, each with the symmetry that it nearly had, and the best once more with no symmetry and a bond stretched. The lowest, and up to three others that might be lower at this concentration, were then relaxed in this cell. A form with less symmetry is taken only if it's lower by about 0.03 eV. In r²SCAN, a dopant whose valence differs from the replaced atom's began with a moment, and unless one is given lost it, or was lower without it. A hybrid's own relaxation, which wasn't run, might trap a carrier that this leaves free.", "site": "N site, beside 4 Ga", "point_group": "3m", "keeps_the_site's_symmetry": true, "dopant's_move_ang": 0.07, "bonds_ang": ["Ga 2.348", "Ga 2.373", "Ga 2.373", "Ga 2.373"], "moment_bohr_magnetons": 1.0, "the_replaced_atom's_bonds_ang": ["Ga 1.946", "Ga 1.946", "Ga 1.946", "Ga 1.954"], "atoms_near_the_dopant_ang": ["Sn 0.000 0.000 0.000", "Ga 0.000 0.000 -2.348", "Ga 0.000 2.204 0.881", "Ga -1.909 -1.102 0.881", "Ga 1.909 -1.102 0.881", "Ga 0.000 0.000 3.251", "N -1.633 2.862 0.069", "N 3.295 -0.017 0.069", "N 1.633 2.862 0.069", "N -1.662 -2.845 0.069", "N -3.295 -0.017 0.069", "N 1.662 -2.845 0.069", "N 0.000 1.928 -2.676", "N -1.670 -0.964 -2.676", "N 1.670 -0.964 -2.676", "N 0.000 1.920 2.792", "N -1.663 -0.960 2.792", "N 1.663 -0.960 2.792", "Ga -1.572 2.762 -1.898", "Ga 3.178 -0.020 -1.898", "Ga 1.572 2.762 -1.898", "Ga -1.606 -2.742 -1.898", "Ga -3.178 -0.020 -1.898", "Ga 1.606 -2.742 -1.898", "Ga 3.154 1.821 0.714", "Ga 0.000 -3.642 0.714", "Ga -3.154 1.821 0.714"]}, "lattice_strain": {"method": "r²SCAN in VASP 6.6.1 (our patched build): the doped cell's stress, less the undoped cell's and corrected for the plane waves' cutoff and the forces left on its atoms, over the host's stiffness. This is the strain that would free the cell, to first order, averaged over the dopant's orientations. It includes the free carriers' own effect. The bands below are at the undoped lattice, and the gap's further change is the undoped host's under this strain, in r²SCAN.", "known_error": "Against measured lattices, for 17 dopants in Si, Ge, diamond, GaAs, GaSb and two oxides, the median error in the strain over the dopants' density was 0.25 Å³, or 9%, with every sign right, which passed our check. In those oxides, Nb's in SrTiO₃ was 1% too large, and Sn's in In₂O₃ 37% too small. It has no layered host.", "mean_linear_strain_percent": 0.498, "by_axis_percent": {"across c": 0.429, "along c": 0.637}, "linear_strain_over_the_dopants'_density_ang3": 8.16, "gap's_further_change_eV": -0.111}, "bands": {"method": "Each method is a self-consistent run in VASP 6.6.1 (our patched build) on the structure above, with a Gaussian smearing of 0.08 eV and no spin–orbit coupling. Our own script unfolds its orbitals by projecting them on the host's Bloch states. A doped cell's band edge is where most of the weight of the host's edge state has gone, so the dopant's own states may lie in the gap beyond it. Where the dopant splits degenerate states, an edge or valley is the mean of those that fold onto one k-point of the cell. Changes are from the same cell with no dopant, and an edge's own shift is against the mean potential at the cores of the host's atoms beyond the dopant's neighbours. A share on an atom is that of the weight within all the atoms' spheres. Carriers count as free where over half of their orbital (or 35%, if that gives a whole number of them) lies on the host's few states nearest the edge, or nearly all on its nearest dozen, and the edge itself holds some. Two filled orbitals that share one such state evenly count as one. The plane waves reach 430 eV, with the PAW files Ga_d_GW, N_GW and Sn_d. The array folds host states near the valence edge onto each other, and the dopant's self-consistent potential mixes them. The scattering potential is the root-mean-square matrix element between those that first become nearly level, about 0.08 eV from the edge and 0.40 Å⁻¹ apart, times the cell's volume. Where a second band is nearly level at the same wavevector, the mean includes the element with it too, which may be zero by symmetry. In the Born approximation the rate of scattering between them goes as its square. It isn't a mobility, and says nothing of scattering between other states. It's left out where the dopant mixes them strongly with further levels. Levels are from the doped cell's valence edge, and their ranges are over the k-points that were run. The dopant's own are the states with over a quarter of their weight on it, within the energies that were looked at.", "known_error": "Which of a dopant's carriers are bound, and its own levels, weren't checked against measurements, and one dopant in a cell can't be a mixture of charge states. Mo on 6.25% of In₂O₃'s In sites has no free electrons here in HSE06, though measured Mo-doped films have 2 to 5×10²⁰ cm⁻³. In our tests on F in ZnO and Al in Si, a cutoff of 620 eV with finer grids moved the meta-GGAs' change of gap, Fermi level and mass by at most 1%. For Al in 54 atoms of Si, a finer k-mesh moved HSE06's by 3%, 1% and under 1%. The array's shape matters. For 147 dopants in two shapes of cell, scaled to one concentration, r²SCAN's change of gap differed by a median of 0.012 eV (28% of it), and for one in ten by over 0.04 eV, or more than its own size. ", "r²SCAN, a meta-GGA": {"k_mesh": "3×3×3, through Γ", "spin": "It was started with a moment, and the array's moments are all parallel. An edge's level is the two spins' mean.", "outcome": "It gives no free carriers to the host's bands. The Fermi level lies in a partly filled band of the dopant's own making.", "moment_bohr_magnetons": {"cell": 1.0, "in_the_dopant's_sphere": 0.29, "in_its_neighbours'": 0.16}, "undoped_gap_eV": 2.326, "gap_change_eV": 0.097, "conduction_edge": {"shift_eV": 0.041, "weight_kept_percent": 95, "on_the_dopant_percent": 0.5, "minority_spin_over_majority_eV": 0.008}, "valence_edge": {"shift_eV": -0.055, "weight_kept_percent": 82, "on_the_dopant_percent": 0.5, "split_in_the_majority_spin_between": [{"shift_eV": -0.059, "weight_percent": 82}, {"shift_eV": 1.192, "weight_percent": 8}], "minority_spin_over_majority_eV": 0.007}, "valence_band_at_the_level_that_one_hole_for_each_dopant_would_reach": {"slope_over_the_undoped_band's": 0.97, "at_each_pair_of_k_points": [0.97, 0.97], "with_only_the_seven_nearest_put_down_to_the_array": 0.95, "with_the_array's_own_slowing": 0.74, "weight_kept_percent": 72, "on_the_dopant_percent": 0.2, "on_the_replaced_atom_when_undoped_percent": 1.1}, "impurity_bands_in_the_gap": [{"spin": "majority", "mean_eV": 1.19, "range_eV": [1.1, 1.25], "filled_percent": 100, "on_the_dopant_percent": 33, "on_its_neighbours_percent": 22, "can_hold_electrons": 3}, {"spin": "minority", "mean_eV": 1.3, "range_eV": [1.25, 1.32], "filled_percent": 100, "on_the_dopant_percent": 33, "on_its_neighbours_percent": 23, "can_hold_electrons": 1}, {"spin": "minority", "mean_eV": 1.62, "range_eV": [1.54, 1.69], "filled_percent": 50, "on_the_dopant_percent": 34, "on_its_neighbours_percent": 24, "can_hold_electrons": 2}], "dopant's_own_levels": [{"shell": "p", "lies": "in the gap", "spin": "majority", "mean_eV": 1.19, "range_eV": [1.1, 1.25], "filled_percent": 100, "on_the_dopant_percent": 33}, {"shell": "p", "lies": "in the gap", "spin": "minority", "mean_eV": 1.51, "range_eV": [1.26, 1.69], "filled_percent": 67, "on_the_dopant_percent": 34}], "energies_looked_at_eV": [-1.2, 5.9]}, "TASK, a meta-GGA made for band gaps": {"k_mesh": "3×3×3, through Γ", "spin": "It was started with a moment, and the array's moments are all parallel. An edge's level is the two spins' mean.", "outcome": "It gives no free carriers to the host's bands. The Fermi level lies in a partly filled band of the dopant's own making.", "moment_bohr_magnetons": {"cell": 1.0, "in_the_dopant's_sphere": 0.29, "in_its_neighbours'": 0.17}, "undoped_gap_eV": 2.982, "gap_change_eV": 0.09, "conduction_edge": {"shift_eV": 0.034, "weight_kept_percent": 95, "on_the_dopant_percent": 0.5, "minority_spin_over_majority_eV": 0.008}, "valence_edge": {"shift_eV": -0.056, "weight_kept_percent": 83, "on_the_dopant_percent": 0.5, "split_in_the_majority_spin_between": [{"shift_eV": -0.06, "weight_percent": 83}, {"shift_eV": 1.319, "weight_percent": 8}], "minority_spin_over_majority_eV": 0.008}, "valence_band_at_the_level_that_one_hole_for_each_dopant_would_reach": {"slope_over_the_undoped_band's": 0.97, "at_each_pair_of_k_points": [0.97, 0.97], "with_only_the_seven_nearest_put_down_to_the_array": 0.95, "with_the_array's_own_slowing": 0.74, "weight_kept_percent": 72, "on_the_dopant_percent": 0.2, "on_the_replaced_atom_when_undoped_percent": 1.1}, "impurity_bands_in_the_gap": [{"spin": "majority", "mean_eV": 1.3, "range_eV": [1.24, 1.37], "filled_percent": 100, "on_the_dopant_percent": 34, "on_its_neighbours_percent": 22, "can_hold_electrons": 3}, {"spin": "minority", "mean_eV": 1.4, "range_eV": [1.36, 1.42], "filled_percent": 100, "on_the_dopant_percent": 34, "on_its_neighbours_percent": 22, "can_hold_electrons": 1}, {"spin": "minority", "mean_eV": 1.76, "range_eV": [1.69, 1.82], "filled_percent": 50, "on_the_dopant_percent": 36, "on_its_neighbours_percent": 24, "can_hold_electrons": 2}], "dopant's_own_levels": [{"shell": "p", "lies": "in the gap", "spin": "majority", "mean_eV": 1.3, "range_eV": [1.24, 1.37], "filled_percent": 100, "on_the_dopant_percent": 34}, {"shell": "p", "lies": "in the gap", "spin": "minority", "mean_eV": 1.4, "range_eV": [1.37, 1.42], "filled_percent": 100, "on_the_dopant_percent": 34}, {"shell": "p", "lies": "in the gap", "spin": "minority", "mean_eV": 1.76, "range_eV": [1.69, 1.82], "filled_percent": 50, "on_the_dopant_percent": 36}], "energies_looked_at_eV": [-1.2, 6.6]}, "LAK, a meta-GGA made for gaps and bonding": {"k_mesh": "3×3×3, through Γ", "spin": "It was started with a moment, and the array's moments are all parallel. An edge's level is the two spins' mean.", "outcome": "It gives no free carriers to the host's bands. The Fermi level lies in a partly filled band of the dopant's own making.", "moment_bohr_magnetons": {"cell": 1.0, "in_the_dopant's_sphere": 0.33, "in_its_neighbours'": 0.15}, "undoped_gap_eV": 2.699, "gap_change_eV": 0.092, "conduction_edge": {"shift_eV": 0.04, "weight_kept_percent": 95, "on_the_dopant_percent": 0.5, "minority_spin_over_majority_eV": 0.009}, "valence_edge": {"shift_eV": -0.052, "weight_kept_percent": 82, "on_the_dopant_percent": 0.5, "split_in_the_majority_spin_between": [{"shift_eV": -0.057, "weight_percent": 82}, {"shift_eV": 1.219, "weight_percent": 8}], "minority_spin_over_majority_eV": 0.009}, "valence_band_at_the_level_that_one_hole_for_each_dopant_would_reach": {"slope_over_the_undoped_band's": 0.97, "at_each_pair_of_k_points": [0.97, 0.97], "with_only_the_seven_nearest_put_down_to_the_array": 0.95, "with_the_array's_own_slowing": 0.74, "weight_kept_percent": 72, "on_the_dopant_percent": 0.2, "on_the_replaced_atom_when_undoped_percent": 1.1}, "impurity_bands_in_the_gap": [{"spin": "majority", "mean_eV": 1.23, "range_eV": [1.14, 1.29], "filled_percent": 100, "on_the_dopant_percent": 34, "on_its_neighbours_percent": 22, "can_hold_electrons": 3}, {"spin": "minority", "mean_eV": 1.38, "range_eV": [1.34, 1.4], "filled_percent": 100, "on_the_dopant_percent": 35, "on_its_neighbours_percent": 23, "can_hold_electrons": 1}, {"spin": "minority", "mean_eV": 1.8, "range_eV": [1.73, 1.86], "filled_percent": 50, "on_the_dopant_percent": 36, "on_its_neighbours_percent": 24, "can_hold_electrons": 2}], "dopant's_own_levels": [{"shell": "p", "lies": "in the gap", "spin": "majority", "mean_eV": 1.23, "range_eV": [1.14, 1.29], "filled_percent": 100, "on_the_dopant_percent": 34}, {"shell": "p", "lies": "in the gap", "spin": "minority", "mean_eV": 1.38, "range_eV": [1.35, 1.4], "filled_percent": 100, "on_the_dopant_percent": 35}, {"shell": "p", "lies": "in the gap", "spin": "minority", "mean_eV": 1.79, "range_eV": [1.73, 1.86], "filled_percent": 50, "on_the_dopant_percent": 36}], "energies_looked_at_eV": [-1.2, 6.3]}, "no_result": {"HSE06": "It wasn't run in this cell."}}, "run_times": ["PBEsol relaxation of a doped cell in VASP, 6 runs (72 atoms): 261 to 570 s each on 8 vCPUs (AMD EPYC, Intel Xeon).", "r²SCAN relaxation of a doped cell in VASP, 4 runs (72 to 144 atoms): 2,140 to 24,118 s each on 32 vCPUs (AMD EPYC, Intel Xeon).", "r²SCAN bands of the doped cell in VASP (144 atoms): 3,460 s on 32 vCPUs (AMD EPYC).", "r²SCAN bands of the undoped cell in VASP (144 atoms): 1,414 s on 32 vCPUs (AMD EPYC).", "TASK bands of the doped cell in VASP (144 atoms): 5,587 s on 32 vCPUs (AMD EPYC).", "TASK bands of the undoped cell in VASP (144 atoms): 2,579 s on 32 vCPUs (AMD EPYC).", "LAK bands of the doped cell in VASP (144 atoms): 3,273 s on 32 vCPUs (AMD EPYC).", "LAK bands of the undoped cell in VASP (144 atoms): 2,395 s on 32 vCPUs (AMD EPYC).", "r²SCAN stress of the doped cell in VASP (144 atoms): 9,650 s on 32 vCPUs (AMD EPYC).", "r²SCAN stress of the undoped cell in VASP (144 atoms): 1,853 s on 32 vCPUs (AMD EPYC)."]}